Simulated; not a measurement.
{"formula": "YCuGe", "space_group": "P6_3/mmc", "property": "orbital make-up of the electronic states", "method": {"name": "r²SCAN, with Löwdin's projections of the states", "program": "our DFT code", "known_error": "In our tests on 61 crystals, our DFT code and VASP agreed within 0.05 eV on a centre and 1 point on a share nine times in ten, but another choice of orbitals often changes a share by 10 to 60% of itself, and typically moves a centre by 0.1 eV, or by 0.3 for an early metal's d and 0.7 for a metal's p."}, "notes": ["Our DFT code projects the states on free atoms' orbitals, made orthogonal by Löwdin's method, and our own script averages over energy, so counts and shares are approximate.", "A shell's centre is the mean energy of the middle 80% of its filled states, over all its element's atoms, and its marks are the means around their 10% and 90% points. Its count includes its share of the bonds, so a formally empty shell has one too.", "Energies are from the Fermi level, and states are counted down to −12 eV, or −17 for Y 4d, Ge 4s and Ge 4p. A shell may have gaps between its marks, so its centre is a mean and needn't be a level. Weight in a distant band can pull a mark far out, and the centre too.", "Densities of states are of both spins, and are converged to about 5%, except beside narrow peaks and in dips. Those at the Fermi level are averaged over about 0.1 eV, so beside a steep edge they take in its tail.", "The rest of the states lies in shells that aren't named, such as most elements' outer s, or in no orbital, as between the atoms. Most metals' empty p shells aren't projected on, so their neighbours' counts and shares take in part of that weight.", "The d shell of Y is wide enough to take in part of the neighbours' states, so its weight in the filled states and at the Fermi level can be too high."], "caution": "The crystal's structure or ground state is in some doubt; see the notes after the results.", "structure": {"cell": {"a": 4.18, "c": 7.583}, "sites": [["Y", "2a", 0, 0, 0], ["Cu", "2c", "1/3", "2/3", 0.25], ["Ge", "2d", "1/3", "2/3", 0.75]], "relaxed_in": "r²SCAN", "starting_structure": "a calculated one from the Alexandria database"}, "values": {"filled_shells": {"Y 4d": {"electrons_per_atom": 2.0, "centre_eV": -2.81, "lower_mark_eV": -7.6, "upper_mark_eV": -0.8}, "Cu 3d": {"electrons_per_atom": 9.7, "centre_eV": -3.57, "lower_mark_eV": -4.3, "upper_mark_eV": -2.6}, "Ge 4s": {"electrons_per_atom": 1.4, "centre_eV": -9.11, "lower_mark_eV": -9.9, "upper_mark_eV": -5.4}, "Ge 4p": {"electrons_per_atom": 3.5, "centre_eV": -2.78, "lower_mark_eV": -5.1, "upper_mark_eV": -0.9}}, "states_at_the_fermi_level_per_eV_per_atom": 0.31, "mean_states_per_eV_per_atom_in_ranges_from_the_fermi_level": {"−1.5 to 0 eV": 0.49, "−0.3 to 0 eV": 0.14, "0 to 0.3 eV": 0.6, "0 to 1.5 eV": 0.43}, "shares_at_the_fermi_level_percent": {"Y 4d": 66, "Ge 4p": 14, "Cu 3d": 7, "the rest": 12}, "states_at_the_fermi_level_per_eV_per_atom_of_its_element": {"Y 4d": 0.62, "Cu 3d": 0.066, "Ge 4s": 0.004, "Ge 4p": 0.13}}, "ground_state": {"method": "r²SCAN", "program": "our DFT code", "energy_above_hull_meV_per_atom": 0, "magnetic_order": "none"}, "notes_on_the_results": {"notes": ["Within 1.5 eV of the Fermi level the density of states, per eV and atom and averaged over about 0.1 eV, is highest (1.02) at −1.00 eV. It stays above half of that from −2.58 to −0.78 eV, which reaches beyond those 1.5 eV. Within 1.5 eV of the Fermi level it is lowest (0.098) at −0.20 eV.", "The remaining notes are on the crystal's structure and ground state.", "The crystal's relaxation began in space group P6_3mc with 6 atoms in the primitive cell, and ended within 0.03 Å of the higher symmetry of space group P6_3/mmc.", "Learned potentials relaxed some other structures of this formula and put them higher, and DFT didn't calculate them, so one may still be lower."]}, "run_times": {"this_property": ["Our DFT code, r²SCAN single point with density of states (6 atoms, 500 k-points, 2,916-point k-mesh for the density of states): 35 s on 4 vCPUs (AMD EPYC)."]}}